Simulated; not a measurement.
{"material": "amorphous HfO₂", "defect": "Be in place of Hf", "method": "These results are calculated by density functional theory, in the hybrid HSE06 unless a key names another functional. The film is modelled by 6 periodic cells, with no surface, which were chosen from 12 for a low energy and a wide gap. First the learned potential PET-MAD-S 1.6 quenched them from the melt at about 70 K/ps, with springs to keep hot anions from pairing. r²SCAN then aged each by keeping whichever of over 100 local disturbances lowered it, and r²SCAN+rVV10 relaxed it to zero stress. Plain r²SCAN then relaxed its atoms once more. Each site is a random Hf atom of a cell. The film only relaxes about the defect, and isn't melted or annealed with it, so an impurity that was there during growth may be bonded otherwise. Our plane-wave PAW DFT code relaxed each charge at fixed volume and spin, first in r²SCAN (500 eV) from distorted starts and from the neighbouring charges' structures, and then in HSE06 (450 eV) from the best of those, at Γ. Spin–orbit coupling and zero-point motion are left out. Charged cells have Kumagai and Oba's correction, and vertical levels that of Gake et al., both in our own code, with the film's dielectric constants from perturbation theory in r²SCAN, at Γ in one to three of its cells.", "known_error": "In our tests, mostly on vacancies, H and main-group guests in oxides and nitrides, a site's thermodynamic level in HSE06 moved by 0.05 eV in VASP at the same structures (root mean square), by 0.2 in a cell four times as large, and by 0.2 with 60% more starts, which moved a mean of six sites by 0.1. Most hardly moved, and a few by 1 eV or more. Those starts moved HSE06's vertical levels by 0.4 eV, and formation energies in both HSE06 and r²SCAN by 0.2, apart from two sites in Si₃N₄. Where we compared them, HSE06's gaps of such cells lay from about 1.5 eV under measured ones (SiO₂ and AlN) to about 1 over (Nb₂O₅), so whether a level near an edge is in a real film's gap isn't settled.", "check_against_measurements": "In HSE06, eleven vertical levels in amorphous oxides were 0.9 eV from measured absorption, photoemission and detrapping energies (root mean square), which misses our bar of 0.6, though an absorption also has the attraction that these leave out. The error in a change was 1.2 eV, against 2.1 for predicting none. HSE06's thermodynamic levels in two silicate glasses failed against redox potentials in melts: under 80% of pairs were in order, and changes were worse than predicting none. A melt compensates each charge and these cells don't, and the errors follow the defect's charge, by about 1 eV for each unit.", "definitions": "A level is the Fermi level at which two relaxed charges are equal in energy, whatever barrier lies between them. A vertical level keeps the atoms of its first charge, and has no attraction between electron and hole. Each method's edges are its own highest filled and lowest empty levels of the same cell with nothing added. They can be tail states, and they and the film's own traps can lie on the miscoordinated atoms that a fast quench leaves. U is the level at which a charge gains an electron less that at which it loses one. It is given only at sites where every carrier is on or beside the defect, and the spin on the Be changes in both steps with no bond between anions made or broken, so its mean needn't be the difference of the mean levels. A carrier counts as spread if under about half of it lies in a sphere of 15 atoms' volume. So small a cell can't hold a shallow, hydrogen-like state. A state with no unpaired electron is spin-restricted. Each method has its own state of each charge, which is the lowest that it found, except that one with a spread carrier has to be 0.7 eV lower to count, and one with a carrier trapped elsewhere 0.5 eV. Charges that weren't tried can be lower, as the film itself can trap further carriers. A bond is any contact within 0.45 Å of the covalent radii's sum that no third atom bridges at over 80°. Formation energies have the Fermi level at the method's own valence edge, and exchange atoms with hcp Be and hcp Hf. They leave out what the glass itself gained, where undoing the defect shows a gain. If the Be held all the change, its formal valence would be the charge plus 4. An atom's spin or share is that in its Voronoi cell.", "charges_tried": ["0", "−1", "−2"], "site": "4 of 6", "place_angstrom": [5.09, 0.73, 1.25], "bonds_of_the_Hf_that_was_there_in_r2scan": "O at 2.04, O at 2.09, O at 2.09, O at 2.10, O at 2.10, O at 2.17, O at 2.60 Å", "the_host_cells_atoms_by_number_of_bonds_in_r2scan": {"Hf": {"5": 1, "6": 12, "7": 23}, "O": {"2": 1, "3": 48, "4": 23}}, "structure_before_relaxing_made_from_the_r2scan_host": {"lattice_angstrom": [[10.731, 0.354, -0.204], [0.352, 11.184, -0.263], [-0.196, -0.263, 11.079]], "positions_angstrom": {"Hf1": [8.15, 4.39, 10.36], "Hf2": [6.52, 8.17, 0.96], "Hf3": [5.05, 9.75, 4.28], "Hf4": [5.68, 4.62, 1.51], "Hf5": [9.13, 2.59, 6.93], "Hf6": [9.93, 0.0, 9.22], "Hf7": [9.82, 0.9, 3.98], "Hf8": [9.76, 9.43, 1.29], "Hf9": [4.0, 7.22, 2.78], "Hf10": [4.37, 0.43, 7.4], "Hf11": [1.1, 4.89, 3.71], "Hf12": [6.21, 9.71, 9.57], "Hf13": [2.88, 9.16, 7.96], "Hf14": [6.88, 1.65, 9.15], "Hf15": [8.8, 4.62, 2.67], "Hf16": [0.75, 5.02, 8.54], "Hf17": [2.84, 2.95, 1.49], "Hf18": [4.22, 3.53, 9.6], "Hf19": [8.93, 1.56, 1.19], "Hf20": [7.72, 10.66, 6.11], "Hf21": [0.79, 6.07, 0.69], "Hf22": [3.02, 6.62, 5.92], "Hf23": [1.5, 8.84, 3.81], "Hf24": [3.48, 6.77, 10.52], "Hf25": [1.32, 0.41, 6.57], "Hf26": [8.81, 7.66, 9.38], "Hf27": [3.44, 3.35, 5.3], "Hf28": [8.58, 8.11, 4.08], "Hf29": [6.67, 1.88, 3.67], "Hf30": [6.2, 4.93, 4.94], "Hf31": [9.03, 5.56, 6.01], "Hf32": [1.25, 0.03, 1.23], "Hf33": [10.7, 8.42, 6.75], "Hf34": [1.67, 1.64, 9.66], "Hf35": [5.88, 6.75, 8.15], "O36": [5.63, 9.95, 0.49], "O37": [5.1, 6.67, 1.01], "O38": [7.47, 6.11, 9.5], "O39": [10.81, 1.42, 2.28], "O40": [2.19, 3.48, 8.79], "O41": [7.95, 0.95, 5.09], "O42": [9.07, 11.05, 2.36], "O43": [10.54, 1.93, 5.62], "O44": [8.76, 2.49, 3.21], "O45": [7.03, 6.04, 6.59], "O46": [2.13, 6.72, 3.82], "O47": [0.91, 9.97, 7.49], "O48": [4.83, 2.74, 2.04], "O49": [7.5, 5.55, 1.09], "O50": [7.88, 6.13, 4.14], "O51": [3.53, 10.28, 5.97], "O52": [2.49, 0.38, 8.3], "O53": [5.38, 7.78, 9.98], "O54": [5.5, 0.1, 5.78], "O55": [1.67, 4.58, 1.75], "O56": [1.22, 2.21, 0.44], "O57": [6.34, -0.13, 8.14], "O58": [2.55, 7.16, 1.2], "O59": [5.06, 2.26, 8.2], "O60": [8.18, 8.28, 2.1], "O61": [4.12, 7.58, 7.42], "O62": [6.98, 1.55, 1.65], "O63": [10.22, 4.3, 7.11], "O64": [2.44, 3.2, 3.6], "O65": [2.91, 1.73, 6.24], "O66": [9.73, 9.28, 8.5], "O67": [1.78, 5.71, 10.11], "O68": [10.23, 11.03, 0.0], "O69": [3.05, 0.75, 1.72], "O70": [9.72, 6.76, 7.74], "O71": [7.91, 3.78, 5.74], "O72": [10.1, 5.19, 10.02], "O73": [3.5, 1.85, 10.62], "O74": [8.49, 0.78, 7.7], "O75": [9.36, 9.54, 5.64], "O76": [4.84, 5.41, 3.28], "O77": [4.58, 10.01, 8.48], "O78": [1.73, 8.3, 5.84], "O79": [1.09, 10.66, 4.57], "O80": [3.34, 9.27, 3.18], "O81": [6.86, 3.97, 3.11], "O82": [3.91, 4.5, 0.41], "O83": [5.89, 0.49, 10.49], "O84": [5.64, 8.46, 2.71], "O85": [1.08, 9.51, 1.84], "O86": [5.39, 2.95, 4.89], "O87": [10.1, 4.61, 4.29], "O88": [6.19, 3.38, 10.49], "O89": [7.15, 8.39, 8.21], "O90": [10.33, 7.99, -0.09], "O91": [2.65, 8.36, 9.71], "O92": [4.42, 7.64, 4.81], "O93": [6.98, 9.12, 4.89], "O94": [10.78, 1.75, 8.21], "O95": [1.06, -0.29, 10.27], "O96": [4.49, 5.06, 6.08], "O97": [8.91, 12.51, 9.95], "O98": [8.02, 9.16, -0.31], "O99": [4.52, 5.47, 9.13], "O100": [-0.42, 8.39, 3.39], "O101": [1.52, 6.6, 7.56], "O102": [5.43, 0.21, 3.24], "O103": [2.0, 4.79, 5.6], "O104": [8.94, 3.34, 11.97], "O105": [10.29, 6.02, 2.15], "O106": [8.04, 3.32, 8.59], "O107": [10.03, 7.14, 5.25], "Be108": [5.09, 0.73, 1.25]}}, "gap_in_hse06_ev": 5.55, "gap_in_r2scan_ev": 4.42, "levels": [{"charges": "0/−1", "above_valence_edge_in_hse06_ev": 2.19, "below_conduction_edge_in_hse06_ev": 3.36, "above_valence_edge_in_r2scan_ev": 1.18, "notes_on_hse06": ["Here a carrier lies mainly on the film's atoms beyond the defect's first neighbours at charge 0, in a trap that the film has anyway or that the defect made."]}, {"charges": "−1/−2", "above_valence_edge_in_hse06_ev": 1.25, "below_conduction_edge_in_hse06_ev": 4.3, "above_valence_edge_in_r2scan_ev": 0.52, "notes_on_hse06": ["Here the spin changes on the atoms beside the Be, and hardly on the Be itself."]}, {"charges": "0/−2", "above_valence_edge_in_hse06_ev": 1.72, "below_conduction_edge_in_hse06_ev": 3.83, "above_valence_edge_in_r2scan_ev": 0.85, "notes_on_hse06": ["Here a carrier lies mainly on the film's atoms beyond the defect's first neighbours at charge 0, in a trap that the film has anyway or that the defect made."]}], "vertical_levels": [{"from_charge": "−1", "to_charge": "−2", "above_valence_edge_in_hse06_ev": 2.84, "below_conduction_edge_in_hse06_ev": 2.71}], "states_in_hse06": [{"charge": "0", "unpaired_electrons": 0, "carriers": "some trapped elsewhere in the film", "lowest_of_the_charges_tried_at_fermi_levels": "below 1.72 eV", "formation_energy_in_r2scan_ev": 7.05, "bonds_of_the_added_Be": "O at 1.56, O at 1.56, O at 1.56 Å", "new_bonds_between_anions": ["O44–O62 at 1.44 Å"], "trapped_pairs": [{"what": "two holes, in a new bond", "mainly_on": [{"atom": "O44", "from_the_added_atom_angstrom": 5.1, "bonds": "O at 1.45, Hf at 2.24, Hf at 2.32, Hf at 2.35 Å"}, {"atom": "O62", "from_the_added_atom_angstrom": 3.8, "bonds": "O at 1.45, Hf at 2.10, Hf at 2.11 Å"}]}], "other_minima": [{"uncorrected_energy_over_this_in_hse06_ev": 1.33, "unpaired_electrons": 0}], "unpaired_electrons_tried_in_either_method": [0, 2], "starts": {"HSE06": 4, "r²SCAN": 22}, "largest_force_ev_per_angstrom": 0.026, "relaxed_positions_of_atoms_that_moved_over_0.15_angstrom": {"Hf3": [4.92, 9.63, 4.47], "Hf4": [5.74, 4.57, 1.7], "Hf6": [9.99, 0.0, 9.09], "Hf7": [9.69, 0.47, 3.81], "Hf12": [6.29, 9.88, 9.78], "Hf13": [2.92, 9.36, 8.26], "Hf14": [7.04, 1.68, 9.13], "Hf17": [3.01, 2.73, 1.49], "Hf19": [8.92, 1.45, 0.92], "Hf28": [8.48, 8.22, 4.16], "Hf29": [6.03, 1.59, 3.78], "Hf32": [1.24, -0.1, 1.1], "O36": [5.63, 10.03, 0.63], "O39": [10.7, 1.18, 2.17], "O41": [7.79, 0.72, 4.76], "O42": [8.85, 11.03, 1.93], "O43": [10.32, 1.69, 5.44], "O44": [8.66, 2.36, 2.95], "O48": [4.96, 2.62, 2.28], "O50": [7.86, 6.25, 4.27], "O51": [3.65, 10.18, 6.12], "O53": [5.41, 7.81, 10.12], "O54": [5.45, 0.29, 5.71], "O55": [1.66, 4.37, 1.67], "O56": [1.31, 2.01, 0.48], "O61": [4.06, 7.69, 7.58], "O62": [7.43, 2.05, 2.27], "O63": [10.33, 4.35, 7.0], "O68": [10.26, 10.92, -0.22], "O69": [3.08, 0.49, 1.63], "O72": [10.23, 5.05, 9.96], "O77": [4.58, 10.26, 8.8], "O78": [1.63, 8.25, 5.7], "O79": [1.19, 10.63, 4.46], "O81": [6.97, 4.15, 3.29], "O82": [4.05, 4.33, 0.54], "O83": [6.88, 0.42, 10.69], "O85": [1.03, 9.33, 1.73], "O86": [5.33, 2.99, 5.04], "O88": [6.32, 3.29, 10.45], "O89": [7.1, 8.49, 8.35], "O90": [10.3, 7.85, -0.15], "O91": [2.68, 8.43, 9.94], "O93": [6.88, 9.13, 5.04], "O94": [10.88, 1.74, 7.98], "O95": [1.13, -0.34, 10.12], "O97": [9.35, 12.77, 9.74], "O100": [-0.65, 9.02, 3.53], "O102": [5.01, -0.04, 3.28], "Be108": [4.43, -0.27, 1.86]}}, {"charge": "−1", "unpaired_electrons": 1, "carriers": "on or beside the defect", "formation_energy_in_r2scan_ev": 8.23, "correction_included_in_hse06_ev": 0.4, "bonds_of_the_added_Be": "O at 1.54, O at 1.54, O at 1.60 Å", "atoms_with_most_spin": [{"atom": "O36", "spin": 0.89, "from_the_added_atom_angstrom": 1.6, "bonds": "Be at 1.60, Hf at 2.13 Å"}], "other_minima": [{"uncorrected_energy_over_this_in_hse06_ev": -0.08, "unpaired_electrons": 1, "carriers": "some trapped elsewhere in the film"}, {"uncorrected_energy_over_this_in_hse06_ev": 0.49, "unpaired_electrons": 1}], "unpaired_electrons_tried_in_either_method": [1], "starts": {"HSE06": 4, "r²SCAN": 13}, "largest_force_ev_per_angstrom": 0.045, "relaxed_positions_of_atoms_that_moved_over_0.15_angstrom": {"Hf2": [6.74, 7.48, 0.91], "Hf3": [4.95, 9.71, 4.42], "Hf4": [5.65, 4.27, 1.72], "Hf5": [9.3, 2.68, 6.94], "Hf7": [9.64, 0.7, 3.84], "Hf8": [9.59, 9.48, 1.28], "Hf10": [4.36, 0.64, 7.59], "Hf12": [6.25, 9.88, 9.77], "Hf13": [2.94, 9.25, 7.85], "Hf14": [7.09, 1.72, 9.13], "Hf15": [8.76, 4.51, 2.78], "Hf17": [2.77, 2.77, 1.8], "Hf18": [4.43, 3.47, 9.54], "Hf19": [8.51, 1.55, 1.03], "Hf25": [1.34, 0.46, 6.4], "Hf27": [3.58, 3.31, 5.01], "Hf29": [6.44, 1.82, 3.62], "Hf30": [6.26, 4.88, 5.18], "Hf32": [1.06, 0.01, 1.15], "Hf34": [1.82, 1.61, 9.56], "Hf35": [5.88, 6.83, 8.29], "O36": [5.34, 10.65, 0.45], "O37": [4.99, 6.25, 0.96], "O38": [7.48, 6.2, 9.84], "O39": [10.54, 1.33, 2.1], "O41": [7.81, 0.69, 4.93], "O42": [8.63, 11.14, 2.06], "O43": [10.36, 1.76, 5.48], "O44": [8.61, 2.37, 3.21], "O45": [7.03, 6.04, 6.83], "O48": [4.47, 2.78, 2.98], "O49": [7.43, 5.51, 1.29], "O50": [7.87, 6.19, 4.35], "O52": [2.42, 0.23, 8.14], "O53": [5.35, 7.9, 10.27], "O54": [5.41, 0.06, 5.94], "O55": [1.9, 4.66, 1.81], "O56": [1.48, 2.18, 0.38], "O57": [6.32, -0.03, 8.29], "O59": [5.43, 2.45, 8.06], "O60": [8.3, 8.08, 2.17], "O62": [6.61, 2.28, 1.64], "O63": [10.4, 4.37, 7.05], "O64": [1.98, 3.01, 3.69], "O68": [10.12, 10.96, -0.14], "O69": [2.89, 0.6, 1.86], "O71": [8.04, 3.86, 5.86], "O73": [3.81, 1.52, 9.66], "O75": [9.18, 9.41, 5.88], "O76": [4.75, 5.31, 3.4], "O79": [1.19, 10.75, 4.39], "O81": [6.86, 4.03, 3.39], "O82": [4.1, 3.68, 0.48], "O83": [6.87, 0.38, 10.7], "O84": [5.64, 8.27, 2.37], "O86": [5.59, 2.89, 5.2], "O88": [6.37, 3.38, 10.37], "O89": [7.12, 8.46, 8.41], "O94": [10.93, 1.79, 8.04], "O97": [9.3, 12.83, 9.87], "O98": [7.92, 9.05, -0.14], "O100": [-0.66, 9.06, 3.59], "O102": [5.16, 0.08, 3.33], "O103": [2.15, 4.79, 5.44], "O106": [8.23, 3.46, 8.57], "Be108": [4.31, 0.01, 2.05]}}, {"charge": "−2", "unpaired_electrons": 0, "lowest_of_the_charges_tried_at_fermi_levels": "above 1.72 eV", "formation_energy_in_r2scan_ev": 8.75, "correction_included_in_hse06_ev": 0.97, "bonds_of_the_added_Be": "O at 1.50, O at 1.59, O at 1.60 Å", "other_minima": [{"uncorrected_energy_over_this_in_hse06_ev": 0.17, "unpaired_electrons": 0}], "unpaired_electrons_tried_in_either_method": [0], "starts": {"HSE06": 2, "r²SCAN": 10}, "largest_force_ev_per_angstrom": 0.015, "relaxed_positions_of_atoms_that_moved_over_0.15_angstrom": {"Hf1": [8.3, 4.35, 10.37], "Hf2": [6.74, 7.49, 0.93], "Hf4": [5.65, 4.27, 1.73], "Hf5": [9.32, 2.68, 6.93], "Hf7": [9.64, 0.7, 3.84], "Hf8": [9.58, 9.49, 1.27], "Hf10": [4.38, 0.64, 7.58], "Hf12": [6.12, 9.95, 9.96], "Hf13": [2.97, 9.26, 7.84], "Hf14": [7.11, 1.72, 9.12], "Hf15": [8.75, 4.51, 2.79], "Hf17": [2.78, 2.75, 1.8], "Hf18": [4.45, 3.48, 9.55], "Hf19": [8.52, 1.56, 1.01], "Hf25": [1.36, 0.45, 6.39], "Hf27": [3.59, 3.31, 5.0], "Hf29": [6.42, 1.78, 3.6], "Hf30": [6.27, 4.86, 5.2], "Hf32": [1.09, 0.01, 1.15], "Hf34": [1.84, 1.61, 9.56], "Hf35": [5.88, 6.86, 8.3], "O36": [5.23, 10.51, 0.41], "O37": [4.98, 6.25, 0.98], "O38": [7.52, 6.19, 9.83], "O39": [10.55, 1.33, 2.09], "O41": [7.81, 0.68, 4.93], "O42": [8.63, 11.15, 2.05], "O43": [10.38, 1.77, 5.47], "O44": [8.61, 2.38, 3.2], "O45": [7.04, 6.03, 6.84], "O48": [4.48, 2.77, 2.99], "O49": [7.42, 5.52, 1.31], "O50": [7.87, 6.19, 4.36], "O52": [2.43, 0.24, 8.13], "O53": [5.37, 7.82, 10.25], "O54": [5.41, 0.06, 5.91], "O55": [1.89, 4.65, 1.8], "O56": [1.49, 2.18, 0.37], "O57": [6.31, 0.02, 8.27], "O59": [5.43, 2.47, 8.05], "O60": [8.3, 8.08, 2.18], "O62": [6.62, 2.3, 1.64], "O63": [10.41, 4.38, 7.04], "O64": [1.99, 3.01, 3.68], "O68": [10.12, 10.96, -0.15], "O69": [2.89, 0.62, 1.88], "O71": [8.05, 3.86, 5.86], "O72": [10.26, 5.11, 10.07], "O73": [3.83, 1.52, 9.66], "O75": [9.18, 9.41, 5.89], "O76": [4.73, 5.29, 3.4], "O79": [1.19, 10.74, 4.38], "O81": [6.86, 4.03, 3.4], "O82": [4.11, 3.67, 0.49], "O83": [6.92, 0.44, 10.67], "O84": [5.65, 8.25, 2.42], "O86": [5.6, 2.87, 5.19], "O88": [6.38, 3.4, 10.37], "O89": [7.12, 8.46, 8.4], "O91": [2.6, 8.38, 9.55], "O94": [10.95, 1.8, 8.03], "O97": [9.34, 12.88, 9.86], "O98": [7.9, 9.07, -0.12], "O100": [-0.67, 9.06, 3.59], "O102": [5.15, 0.06, 3.3], "O103": [2.15, 4.79, 5.43], "O106": [8.24, 3.47, 8.55], "Be108": [4.34, -0.06, 1.94]}}]}